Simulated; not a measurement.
{"formula": "LiPbInO4", "space_group": "Imma", "property": "refractive index and optical absorption", "method": {"name": "r²SCAN by independent particles, moved to HSE06's gap, without excitons, local fields, phonons or spin–orbit coupling", "program": "dft", "known_error": "In our tests on 54 crystals with direct gaps over 1.2 eV, it missed the refractive index measured below the gap by 3% on average, while Abbe numbers were about a quarter too high, and absorption near the edge was often only half the measured."}, "notes": ["If p, d or f levels of Pb form a band edge, spin–orbit coupling mixes them, which can brighten a weak or forbidden transition, though not one that parity forbids, and can shrink the spread between polarisations.", "The onsets share the error of HSE06's gap. In our tests on 31 oxides and halides of Zn, Cd, Ga, In, Ge, Sn or Sb, HSE06's gap was nearly always narrower than the measured one, by 0.55 eV on average.", "The remaining notes are on the crystal's structure and ground state.", "The gap of an oxide of Zn, Cd, In or tetravalent Sn in r²SCAN is often half the real one."], "values": {"refractive_index_at_long_wavelengths": 1.99, "electronic_permittivity": 3.97, "refractive_index_at_589_nm": 2.06, "refractive_index_at_589_nm_by_polarisation": {"along a": 2.03, "along b": 2.07, "along c": 2.09}, "birefringence_at_long_wavelengths": 0.048, "birefringence_at_589_nm": 0.054, "abbe_number": null, "onset_of_direct_absorption_at_1_per_μm_eV": 3.36, "onset_above_band_gap_eV": 0.78, "onset_of_direct_absorption_at_10_per_μm_eV": 3.77, "direct_absorption_at_589_nm_per_μm": 0, "efficiency_of_an_ideal_solar_cell_0.5_μm_thick_by_direct_absorption_percent": 2.3}, "structure": {"cell": {"a": 6.397, "b": 6.526, "c": 9.088}, "sites": [["Li", "4e", 0, 0.25, 0.6314], ["Pb", "4a", 0, 0, 0], ["In", "4c", 0.25, 0.25, 0.25], ["O", "8h", 0, 0.0224, 0.2378], ["O", "8i", 0.2332, 0.25, 0.0079]], "relaxed_in": "r²SCAN", "starting_structure": "a calculated one from the Alexandria database"}, "ground_state": {"method": "r²SCAN", "program": "dft", "energy_above_hull_meV_per_atom": 11, "magnetic_order": "none"}, "notes_on_the_results": {"notes": ["Every transition is moved up by 0.91 eV, which makes the least direct gap 2.59 eV, as in HSE06. That is also its band gap.", "The transition across r²SCAN's least direct gap, at Γ, is forbidden or nearly so: its Kane energy 2|p|²/m is under 0.01 eV. The first transition at that point whose mean Kane energy is 1 eV or more lies 0.80 eV higher.", "Direct absorption that is under 1 per μm, but can still matter in a thick piece, begins at the least direct gap of 2.59 eV.", "Some polarisation reaches 1 per μm at 3.34 eV, and at 3.42 eV all of them do, a spread of 0.08 eV. By axis, it is first reached at 3.36 eV along a, 3.34 eV along b and 3.42 eV along c.", "Up to 10 eV, the mean ε₂, smoothed by 0.1 eV, has peaks of 2.3 at 5.5 eV and 4.9 at 8.5 eV.", "The mean index rises by 0.0621 from 656 to 486 nm, for an Abbe number of 17.2, which doesn't count, since the crystal absorbs at or near those wavelengths.", "Sunlight (AM1.5G) offers 5.2 mA/cm² above the band gap of 2.59 eV, of which a film 500 nm thick on a mirror, with no reflection at its front, absorbs 1.1. With only the radiative loss of a perfect absorber with that gap, a film's efficiency would be 2.3%."]}, "run_times": {"this_property": ["HSE06 single point with band energies (14 atoms, 48 k-points, bands at 4 k-points): 9 s on 16 vCPUs (AMD EPYC).", "r²SCAN single point with independent-particle optics (14 atoms, 108 k-points, 54-point k-mesh for the optics, 96 bands, k·p interpolation between the k-points): 65 s on 4 vCPUs (Intel Xeon).", "r²SCAN single point with independent-particle optics (14 atoms, 108 k-points, 1 k-point for the optics, 21 empty bands): 19 s on 4 vCPUs (Intel Xeon).", "Together these used 8.0 vCPU-minutes."]}}